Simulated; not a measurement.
{"formula": "Sr3Te2Se", "space_group": "Immm", "property": "refractive index and optical absorption", "method": {"name": "r²SCAN+rVV10 by independent particles, moved to HSE06's gap, without excitons, local fields, phonons or spin–orbit coupling", "program": "dft", "known_error": "In our tests on 54 crystals with direct gaps over 1.2 eV, it missed the refractive index measured below the gap by 3% on average, while Abbe numbers were about a quarter too high, and absorption near the edge was often only half the measured."}, "notes": ["If p, d or f levels of Te form a band edge, spin–orbit coupling mixes them, which can brighten a weak or forbidden transition, though not one that parity forbids, and can shrink the spread between polarisations.", "The onsets share the error of HSE06's gap. In our tests on 150 semiconductors to which it gave 1 to 4 eV, HSE06 missed the measured gap by 0.3 eV on average, and was up to about 1 eV too narrow in ionic ones.", "Coordinates of k are in the reciprocal axes of the conventional cell.", "The remaining notes are on the crystal's structure and ground state.", "The gap in r²SCAN+rVV10 is typically 20 to 30% too narrow, by our tests.", "With spin–orbit coupling a gap in r²SCAN+rVV10 is usually too narrow, so it needn't be nearer the real one than the gap without."], "caution": "Some of these results are doubtful; see the notes after them.", "structure": {"cell": {"a": 4.601, "b": 6.546, "c": 13.867}, "sites": [["Sr", "2a", 0, 0, 0], ["Sr", "4i", 0, 0, 0.3438], ["Te", "4j", 0.5, 0, 0.1691], ["Se", "2d", 0.5, 0, 0.5]], "relaxed_in": "r²SCAN+rVV10", "starting_structure": "a calculated one from the Alexandria database"}, "values": {"refractive_index_at_long_wavelengths": 2.28, "electronic_permittivity": 5.22, "refractive_index_at_589_nm": 2.43, "birefringence_at_long_wavelengths": 0.004, "birefringence_at_589_nm": 0.005, "abbe_number": null, "onset_of_direct_absorption_at_1_per_μm_eV": 3.21, "onset_above_band_gap_eV": 0.71, "onset_of_direct_absorption_at_10_per_μm_eV": 3.43, "direct_absorption_at_589_nm_per_μm": 0, "efficiency_of_an_ideal_solar_cell_0.5_μm_thick_by_direct_absorption_percent": 2.2}, "ground_state": {"method": "r²SCAN+rVV10", "program": "dft", "energy_above_hull_meV_per_atom": 20, "magnetic_order": "none"}, "notes_on_the_results": {"notes": ["Every transition is moved up by 0.41 eV, which makes the least direct gap 3.07 eV, as in HSE06. The band gap in HSE06 is 2.50 eV, and without phonons nothing is absorbed between the two.", "The transition across r²SCAN+rVV10's least direct gap, at the zone-boundary point k = (0, 0, 1), is forbidden or nearly so: its Kane energy 2|p|²/m is under 0.01 eV. The first transition at that point whose mean Kane energy is 1 eV or more lies 0.11 eV higher.", "Some polarisation reaches 1 per μm at 3.15 eV, and at 3.33 eV all of them do, a spread of 0.18 eV. By axis, it is first reached at 3.15 eV along a, 3.33 eV along b and 3.26 eV along c.", "Up to 10 eV, the mean ε₂, smoothed by 0.1 eV, has a peak of 8.5 at 6.0 eV.", "The mean index rises by 0.1318 from 656 to 486 nm, for an Abbe number of 10.9, which doesn't count, since with phonons the crystal would absorb some of that light across its indirect gap.", "Sunlight (AM1.5G) offers 6.2 mA/cm² above the band gap of 2.50 eV, of which a film 500 nm thick on a mirror, with no reflection at its front, absorbs 1.1 by direct transitions. With only the radiative loss of a perfect absorber with that gap, a film's efficiency would be 2.2%. With so indirect a gap a real film also absorbs with a phonon's help, as silicon does, and could be far more efficient.", "Spin–orbit coupling, which is left out, narrows the least direct gap by 0.21 eV, and may move the onsets by as much."]}, "run_times": {"this_property": ["HSE06 single point (6 atoms, 48 k-points): 12 s on 16 vCPUs (AMD EPYC).", "HSE06 single point with band energies (6 atoms, 48 k-points, bands at 1 k-point): 14 s on 16 vCPUs (AMD EPYC).", "r²SCAN+rVV10 single point with independent-particle optics, 2 runs (6 atoms, 72 k-points): 20 s (1 k-point for the optics, 30 empty bands) and 1.8 min (52 empty bands, k·p interpolation between the k-points) on 4 vCPUs (AMD EPYC).", "Together these used 15 vCPU-minutes."]}}